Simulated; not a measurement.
{"formula": "ZrTa(PO4)3", "space_group": "R3c", "property": "band gap under pressure", "method": {"name": "r²SCAN, from cells of slightly less and more volume with the shape and atoms relaxed, at 0 K", "program": "dft", "known_error": "In our tests of r²SCAN on nine mostly stiff crystals without moments, the gap's dE/d ln V was on average 1.0 eV from the measured one and its dE/dP 7 meV per GPa, though a soft crystal's error per GPa can be many times that."}, "notes": ["The slopes leave out spin–orbit coupling, which can change them.", "The remaining notes are on the crystal's structure and ground state.", "In a wide-gap oxide of Ti, V, Nb, Ta, Mo or W, the gap in r²SCAN is typically 0 to 15% below the measured edge of absorption, by our tests.", "With spin–orbit coupling a gap in r²SCAN is usually too narrow, so it needn't be nearer the real one than the gap without."], "caution": "Some of these results are doubtful; see the notes after them.", "values": {"gap_slope_with_pressure_meV_per_GPa": null, "gap_slope_with_log_volume_eV": null, "least_direct_gap_slope_with_log_volume_eV": -2.61, "hydrostatic_bulk_modulus_GPa": 79.1}, "structure": {"cell": {"a": 8.803, "c": 22.515}, "sites": [["Zr", "6a", 0, 0, -0.0003], ["Ta", "6a", 0, 0, 0.2171], ["P", "18b", 0.0585, 0.3797, 0.2767], ["O", "18b", 0.0198, 0.1953, 0.5556], ["O", "18b", 0.047, 0.1998, 0.2671], ["O", "18b", 0.1411, 0.458, 0.6201], ["O", "18b", 0.1759, 0.466, 0.3317]], "relaxed_in": "r²SCAN", "starting_structure": "a guess, made by putting other elements into another crystal's structure, and relaxing or resizing it with learned potentials"}, "ground_state": {"method": "r²SCAN", "program": "dft", "energy_above_hull_meV_per_atom": 0, "band_gap_eV": 4.35, "band_gap_with_spin_orbit_eV": 4.25, "magnetic_order": "none"}, "notes_on_the_results": {"notes": ["With 2% less and more volume (steps of 0.02 in ln V), and the shape and atoms relaxed, the pressure changes by +1.22 and −1.95 GPa, which is a bulk modulus of 79.1 GPa. Each 1% of volume changes a by −0.06% and c by 1.12%.", "The r²SCAN gap changes by +48 meV when squeezed and by −56 meV when stretched. Those make no single slope, as the top of the valence bands moves to another k-point when squeezed. The squeezed side alone gives a dE/d ln V of −2.40 eV and the stretched side −2.82, and neither counts as a result.", "The least direct gap changes by +48 meV when squeezed and by −56 meV when stretched, so its dE/d ln V is −2.61 eV and its dE/dP is 32.9 meV per GPa."]}, "run_times": {"this_property": ["r²SCAN relaxation in a fixed cell, 7 runs (34 atoms, 108 k-points): from 37 s (5 steps) to 57 s (6 steps) on 16 vCPUs (AMD EPYC), summing to 5.3 min.", "r²SCAN single point with band energies, 3 runs (34 atoms, 25 k-points): from 15 s (bands at 24 k-points) to 16 s (bands at 25 k-points) on 16 vCPUs (AMD EPYC), summing to 47 s.", "Together these used 97 vCPU-minutes."]}}